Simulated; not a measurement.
{"formula": "NbV2Si", "space_group": "Cmcm", "property": "plasma frequency and Fermi velocity", "method": {"name": "r²SCAN", "program": "The DFT code and BoltzTraP2 26.3.1", "known_error": "In our tests on 28 metals, its plasma frequencies missed the measured ones by 13% in the median and were mostly too high, most of all in the magnets Fe and FeSn, at 1.7 and 2.6 times the measured."}, "notes": ["BoltzTraP2 interpolated the bands from 306 irreducible k-points. The sums over the Fermi surface are at 300 K, without spin–orbit coupling. The plasma frequency is Drude's, unscreened. All electrons are taken to have one mean free path λ, which isn't calculated. Correlations that make electrons heavier are left out."], "structure": {"cell": {"a": 3.306, "b": 9.382, "c": 7.526}, "sites": [["Nb", "4c", 0, 0.0394, 0.25], ["V", "8f", 0, 0.3543, 0.0504], ["Si", "4c", 0, 0.7548, 0.25]], "relaxed_in": "r²SCAN", "starting_structure": "a calculated one from the Alexandria database"}, "values": {"plasma_frequency_eV": 3.29, "rms_fermi_velocity_1e5_m_per_s": 3.24, "resistivity_times_mean_free_path_1e-16_ohm_m2": 15.7, "lowest_plasma_frequency_eV": 3.23, "highest_plasma_frequency_eV": 3.39, "resistivity_times_mean_free_path_along_best_axis_1e-16_ohm_m2": 14.0, "resistivity_times_mean_free_path_along_worst_axis_1e-16_ohm_m2": 18.0}, "ground_state": {"method": "r²SCAN", "program": "dft", "energy_above_hull_meV_per_atom": 97, "magnetic_order": "none"}, "notes_on_the_results": {"notes": ["The plasma frequency is 3.39 eV along a, 3.25 along b and 3.23 along c, with a root mean square of 3.29. On their own k-mesh, these sums have 0.57 states per eV and atom at the Fermi level.", "The resistivity times λ is 14.0 × 10⁻¹⁶ Ω m² along a, 15.6 along b and 18.0 along c, with a harmonic mean of 15.7."]}, "run_times": {"this_property": ["r²SCAN single point with band energies (8 atoms, 432 k-points, bands at 120 k-points): 39 s on 4 vCPUs (Intel Xeon).", "r²SCAN single point with band energies, 2 runs (8 atoms, 432 k-points): 5 s (bands at 306 k-points) and 27 s (bands at 320 k-points) on 16 vCPUs.", "BoltzTraP2, band interpolation and Boltzmann transport, 2 runs (8 atoms, 6 bands): 6 s (120 irreducible k-points) and 6 s (306 irreducible k-points) on 4 vCPUs (Intel Xeon).", "Together these used 12 vCPU-minutes."]}}